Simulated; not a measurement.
{"material": "NiSi₂ on ZnS(110)", "family": "semiconductors under one contact", "design": {"semiconductor": "ZnS", "face": "(110)", "contact": "NiSi2"}, "name": "NiSi₂ on ZnS(110)", "semiconductor": "ZnS", "semiconductor_face": "(110)", "contact": "NiSi2", "contact_structure": "fluorite type", "contact_space_group": "Fm-3m", "spin": "none, so any magnetic order is left out", "terminating_element": null, "segregated_element": null, "method": "Periodic cells of alternating semiconductor and contact, each with two interfaces and its own orientation of the contact, which takes the strain. The learned potential PET-MAD chose each cell's endings and arrangement. Our DFT code then relaxed all but the semiconductor's middle in r²SCAN (PAW, 480 eV). A barrier joins r²SCAN's Fermi level to the bulk's HSE06 band edges through the electrostatic potential in that middle, with spin–orbit coupling in the valence edge. It and the interface energy are means of the cell's two interfaces. The interface energy is against the bulk semiconductor and the strained contact, whose strain energy is the learned potential's, at the chemical potentials given, which are in the middle of any range that is left free, and against the pure element for any added atoms. That with no reservoir has each cell at the potentials that favour it least, of those that the two crystals allow. A relaxation has settled once its forces are under 0.12 eV/Å and the next step promises under 0.03 eV, or once they are under 0.35 eV/Å and two steps have gained under 0.03 eV.", "check_against_measurements": {"summary": "The calculated electron barriers were compared with 84 published values, for cleanly laid metals and a few silicides on 16 semiconductors, and their difference between two semiconductors under one contact was 0.42 eV off (root mean square), or 0.38 eV without two partly finished cases. Diamond, SiC, GaN and ZnO were then set aside, as their barriers had been 0.6 to 1.2 eV off in separate checks of changing the contact, and on the other eleven it was 0.30 eV off, against 0.58 eV for predicting none, with barriers that were 0.16 eV too low on average, and nearly 0.4 eV on ZnS, ZnTe and CdTe. The difference between two contacts on one III–V crystal was worse than predicting none, and so was that between two nitrides or other such compounds on Si or Ge. On Ge, counting a later comparison, six of the seven contacts that were calculated under 0.35 eV measure 0.49 to 0.60. The ordered alloys, InAs, GaSb, AlSb, AlP, BP, BAs, BeTe, CdSe, the polar faces of CdS, compound contacts on any of these but Si and Ge, hole barriers, interface energies and the effect of changing the face are unchecked.", "properties": {"electron barrier": {"bar": "missed, with an error in a change of 0.42 eV, against a bar of 0.40 and 1.50 for predicting no change, once two partly finished cases are counted", "least_change_taken_as_resolved": "0.45 eV"}}, "failed": {"a barrier's change between two contacts on one III–V crystal": "an error in a change of 0.22 eV, against a bar of 0.40 and 0.17 for predicting no change", "a barrier's change between two nitrides or other such compounds on Si or Ge": "an error in a change of 0.36 eV, against a bar of 0.40 and 0.26 for predicting no change"}}, "notes": ["every interface is clean and at 0 K; the search lets the outer 3 to 4 Å of each crystal mix, which for a reactive metal can take up most or all of the contact, as that may be only 11 Å thick", "the search is short and can miss the lowest arrangement, and the barriers have no image lowering or band bending", "the k-mesh is shifted to leave out the zone's centre, so states at a band's very edge aren't sampled; a negative barrier means that the Fermi level lies in the band, and its size is rough", "VASP supplied the band edges' small steps from the k-mesh to the true extrema, and the spin–orbit shift"], "electron_barrier_eV": 1.7, "hole_barrier_eV": 1.66, "hse06_band_gap_eV": 3.36, "interface_energy_J_per_m2": 1.16, "interface_energy_with_no_reservoir_J_per_m2": 1.53, "values_are": "means over the cells", "cells_without_a_result": 0, "barrier_standard_error_eV": 0.08, "barrier_standard_error_is": "from these cells' scatter", "chemical_potentials_against_the_elements_eV": {"Zn": -0.98, "S": -0.98, "Ni": -0.53, "Si": -0.26}, "cells": [{"contact_face": "(110)", "contact_strains_percent": [0.1, 0.1], "area_angstrom2": 41.1, "formula": "Ni15S28Si25Zn28", "electron_barrier_eV": 1.6, "hole_barrier_eV": 1.76, "interface_energy_J_per_m2": 1.1, "rough_electron_barriers_at_the_semiconductors_upper_and_lower_faces_from_the_field_in_its_middle_eV": [1.51, 1.69], "k_mesh": [4, 4, 1], "largest_force_eV_per_angstrom": 0.073, "relaxation_settled": true, "thickest_mixed_layer_angstrom": 0.0, "contact_atoms": 40, "contact_atoms_over_3.6_angstrom_from_the_semiconductors": 30, "structure_from_the_learned_potential": {"lattice_angstrom": [[3.81, 5.388, 0.0], [-3.81, 5.388, 0.0], [-1.915, -2.467, 40.079]], "species": ["Ni", "Ni", "Si", "Si", "Si", "Si", "Si", "Si", "Si", "Ni", "Ni", "Zn", "S", "S", "Zn", "S", "S", "Zn", "Zn", "Zn", "Zn", "S", "S", "S", "S", "Zn", "Zn", "S", "S", "Zn", "Zn", "S", "S", "Zn", "Zn", "S", "S", "Zn", "Zn", "S", "S", "Zn", "Zn", "S", "S", "Zn", "Zn", "S", "S", "Zn", "Zn", "S", "S", "Zn", "Zn", "Zn", "Zn", "S", "S", "Zn", "S", "S", "Zn", "Zn", "Zn", "S", "S", "Ni", "Ni", "Ni", "Si", "Si", "Si", "Si", "Si", "Si", "Ni", "Ni", "Si", "Si", "Si", "Si", "Ni", "Ni", "Si", "Si", "Si", "Si", "Ni", "Ni", "Si", "Si", "Si", "Si", "Ni", "Ni"], "cartesian_positions_angstrom": [[-1.904, 7.726, -15.509], [1.904, 7.725, -15.473], [0.062, 9.113, -15.334], [-0.061, 3.721, -15.327], [0.004, 1.016, -15.295], [-0.002, 6.401, -15.288], [1.907, 3.735, -13.712], [1.904, 6.534, -13.466], [-1.904, 6.453, -13.462], [-0.063, 10.479, -13.476], [0.063, 5.088, -13.469], [1.903, 7.988, -11.494], [0.067, 9.451, -11.451], [-0.069, 4.061, -11.446], [-1.906, 8.057, -11.419], [1.906, 6.72, -9.528], [-1.904, 6.755, -9.531], [0.009, 10.782, -9.537], [-0.007, 5.392, -9.534], [1.905, 8.07, -7.624], [-1.904, 8.101, -7.614], [0.009, 9.433, -7.632], [-0.007, 4.045, -7.63], [-1.904, 6.74, -5.721], [1.905, 6.732, -5.714], [-3.808, 5.387, -5.717], [-0.001, 5.387, -5.717], [0.0, 9.429, -3.81], [0.0, 4.041, -3.81], [1.905, 2.694, -3.81], [1.905, 8.082, -3.81], [-1.905, 6.735, -1.905], [1.905, 6.735, -1.905], [0.0, 0.0, -1.905], [0.0, 5.388, -1.905], [0.0, 9.429, 0.0], [0.0, 4.041, 0.0], [-1.905, 8.082, 0.0], [-1.905, 2.694, 0.0], [-1.905, 6.735, 1.905], [1.905, 6.735, 1.905], [-3.81, 5.388, 1.905], [0.0, 5.388, 1.905], [0.0, 9.429, 3.81], [0.0, 4.041, 3.81], [1.905, 2.694, 3.81], [-1.905, 2.694, 3.81], [-1.905, 6.733, 5.714], [1.904, 6.736, 5.722], [-3.811, 5.387, 5.712], [0.0, 5.387, 5.712], [0.002, 9.426, 7.621], [-0.004, 4.038, 7.621], [-1.906, 8.082, 7.613], [1.904, 8.073, 7.634], [0.0, 10.768, 9.523], [-0.004, 5.381, 9.523], [-1.907, 6.736, 9.528], [1.903, 6.727, 9.554], [-1.906, 8.143, 11.372], [-0.02, 4.044, 11.44], [0.016, 9.432, 11.441], [1.903, 8.048, 11.484], [-0.011, 10.775, 13.348], [0.008, 5.384, 13.35], [-1.906, 6.788, 13.339], [1.902, 6.736, 13.423], [-1.909, 7.986, 15.2], [1.899, 7.958, 15.262], [-1.913, 5.298, 15.269], [0.004, 9.232, 15.273], [-0.016, 3.844, 15.276], [1.9, 3.943, 17.005], [1.898, 6.597, 17.038], [-1.912, 3.834, 17.102], [-1.912, 6.698, 17.081], [-0.036, 5.253, 17.151], [0.021, 10.64, 17.148], [-0.021, 3.936, 18.995], [0.006, 9.325, 18.994], [-0.005, 1.248, 18.944], [-0.011, 6.635, 18.948], [-1.912, 8.019, 19.006], [1.897, 7.958, 19.056], [1.898, 6.617, 20.919], [-1.914, 6.641, 20.883], [1.895, 3.958, 20.901], [-1.912, 3.945, 20.907], [-0.001, 10.692, 20.874], [-0.016, 5.302, 20.881], [-0.01, 3.93, 22.774], [-0.006, 9.31, 22.752], [-0.007, 1.259, 22.8], [-0.011, 6.64, 22.798], [-1.916, 7.99, 22.788], [1.898, 7.986, 22.805]]}, "structure_relaxed_in_r2scan": {"lattice_angstrom": [[3.81, 5.388, 0.0], [-3.81, 5.388, 0.0], [-1.911, -2.454, 40.025]], "species": ["Ni", "Ni", "Si", "Si", "Si", "Si", "Si", "Si", "Si", "Ni", "Ni", "Zn", "S", "S", "Zn", "S", "S", "Zn", "Zn", "Zn", "Zn", "S", "S", "S", "S", "Zn", "Zn", "S", "S", "Zn", "Zn", "S", "S", "Zn", "Zn", "S", "S", "Zn", "Zn", "S", "S", "Zn", "Zn", "S", "S", "Zn", "Zn", "S", "S", "Zn", "Zn", "S", "S", "Zn", "Zn", "Zn", "Zn", "S", "S", "Zn", "S", "S", "Zn", "Zn", "Zn", "S", "S", "Ni", "Ni", "Ni", "Si", "Si", "Si", "Si", "Si", "Si", "Ni", "Ni", "Si", "Si", "Si", "Si", "Ni", "Ni", "Si", "Si", "Si", "Si", "Ni", "Ni", "Si", "Si", "Si", "Si", "Ni", "Ni"], "cartesian_positions_angstrom": [[-1.905, 7.764, -15.516], [1.903, 7.752, -15.425], [0.034, 9.11, -15.365], [-0.039, 3.714, -15.35], [0.008, 1.045, -15.299], [-0.009, 6.431, -15.292], [1.908, 3.764, -13.708], [1.906, 6.48, -13.483], [-1.903, 6.501, -13.479], [-0.027, 10.475, -13.48], [0.033, 5.087, -13.47], [1.902, 7.939, -11.518], [0.07, 9.429, -11.435], [-0.07, 4.036, -11.432], [-1.903, 8.078, -11.39], [1.904, 6.702, -9.517], [-1.904, 6.745, -9.517], [0.013, 10.77, -9.54], [-0.012, 5.38, -9.538], [1.905, 8.065, -7.63], [-1.904, 8.1, -7.615], [0.011, 9.428, -7.624], [-0.01, 4.04, -7.622], [-1.905, 6.739, -5.717], [1.905, 6.732, -5.712], [-3.808, 5.385, -5.72], [-0.002, 5.386, -5.72], [0.0, 9.429, -3.81], [0.0, 4.041, -3.81], [1.905, 2.694, -3.81], [1.905, 8.082, -3.81], [-1.905, 6.735, -1.905], [1.905, 6.735, -1.905], [0.0, 0.0, -1.905], [0.0, 5.388, -1.905], [0.0, 9.429, 0.0], [0.0, 4.041, 0.0], [-1.905, 8.082, 0.0], [-1.905, 2.694, 0.0], [-1.905, 6.735, 1.905], [1.905, 6.735, 1.905], [-3.81, 5.388, 1.905], [0.0, 5.388, 1.905], [0.0, 9.429, 3.81], [0.0, 4.041, 3.81], [1.905, 2.694, 3.81], [-1.905, 2.694, 3.81], [-1.906, 6.734, 5.713], [1.904, 6.736, 5.721], [-3.812, 5.385, 5.716], [-0.0, 5.385, 5.716], [-0.0, 9.429, 7.623], [-0.004, 4.041, 7.623], [-1.907, 8.082, 7.614], [1.903, 8.074, 7.636], [-0.001, 10.775, 9.528], [-0.005, 5.387, 9.527], [-1.908, 6.738, 9.52], [1.902, 6.732, 9.547], [-1.908, 8.136, 11.379], [-0.022, 4.04, 11.429], [0.014, 9.43, 11.43], [1.901, 8.048, 11.488], [0.006, 10.775, 13.353], [-0.016, 5.386, 13.351], [-1.91, 6.785, 13.315], [1.9, 6.729, 13.416], [-1.913, 7.92, 15.241], [1.894, 7.935, 15.308], [-1.908, 5.232, 15.275], [-0.016, 9.21, 15.293], [-0.001, 3.822, 15.298], [1.898, 3.947, 16.99], [1.894, 6.581, 17.088], [-1.916, 3.843, 17.138], [-1.914, 6.655, 17.112], [-0.028, 5.226, 17.172], [0.009, 10.623, 17.155], [-0.03, 3.919, 19.022], [0.014, 9.31, 19.007], [0.002, 1.267, 18.935], [-0.017, 6.654, 18.944], [-1.91, 8.034, 19.005], [1.896, 7.96, 19.079], [1.898, 6.611, 20.919], [-1.916, 6.643, 20.87], [1.894, 3.997, 20.878], [-1.911, 3.976, 20.896], [0.004, 10.707, 20.844], [-0.022, 5.322, 20.868], [-0.014, 3.936, 22.76], [-0.003, 9.314, 22.726], [-0.003, 1.306, 22.738], [-0.012, 6.684, 22.769], [-1.919, 8.024, 22.748], [1.903, 8.011, 22.775]]}}, {"contact_face": "(110)", "contact_strains_percent": [0.1, 0.1], "area_angstrom2": 61.6, "formula": "Ni21S45Si40Zn43", "electron_barrier_eV": 1.75, "hole_barrier_eV": 1.61, "interface_energy_J_per_m2": 1.3, "k_mesh": [4, 4, 1], "largest_force_eV_per_angstrom": 0.082, "relaxation_settled": true, "thickest_mixed_layer_angstrom": 0.0, "contact_atoms": 61, "contact_atoms_over_3.6_angstrom_from_the_semiconductors": 43, "structure_from_the_learned_potential": {"lattice_angstrom": [[3.81, 5.388, 0.0], [-7.62, 5.388, 0.0], [1.254, -3.624, 41.939]], "species": ["Ni", "Ni", "Si", "Ni", "Si", "Si", "Si", "Si", "Si", "Ni", "Si", "Ni", "Si", "Si", "Si", "Ni", "Si", "S", "S", "S", "Zn", "Zn", "S", "Zn", "Zn", "S", "Zn", "S", "S", "Zn", "S", "S", "Zn", "Zn", "Zn", "Zn", "Zn", "S", "S", "S", "S", "S", "S", "Zn", "Zn", "Zn", "S", "S", "S", "Zn", "Zn", "Zn", "S", "S", "S", "Zn", "Zn", "Zn", "S", "S", "S", "Zn", "Zn", "Zn", "S", "S", "S", "Zn", "Zn", "Zn", "S", "S", "S", "Zn", "Zn", "Zn", "S", "S", "S", "Zn", "Zn", "Zn", "S", "S", "S", "Zn", "Zn", "Zn", "Zn", "Zn", "S", "S", "Zn", "S", "S", "Zn", "S", "Zn", "Zn", "S", "Zn", "Zn", "S", "S", "S", "Si", "Ni", "Si", "Si", "Ni", "Si", "Si", "Ni", "Si", "Si", "Si", "Si", "Si", "Ni", "Ni", "Si", "Ni", "Si", "Si", "Si", "Si", "Si", "Si", "Ni", "Ni", "Ni", "Si", "Si", "Si", "Si", "Si", "Si", "Ni", "Ni", "Ni", "Si", "Si", "Si", "Si", "Si", "Si", "Ni", "Ni", "Ni"], "cartesian_positions_angstrom": [[-3.178, 10.454, -17.283], [-0.582, 3.285, -17.26], [-2.449, 4.68, -17.287], [-1.876, 6.93, -17.192], [-1.217, 1.055, -17.128], [0.016, 5.547, -17.112], [-6.33, 7.292, -17.1], [-3.814, 8.23, -17.075], [-5.041, 3.836, -17.099], [-3.529, 4.149, -15.474], [-4.421, 9.991, -15.356], [1.262, 6.053, -15.332], [-3.273, 6.384, -15.321], [-0.561, 7.487, -15.292], [0.64, 3.812, -15.269], [-5.135, 7.798, -15.267], [-1.671, 3.035, -14.977], [-1.895, 6.99, -13.621], [-1.727, 1.501, -13.366], [-5.541, 6.791, -13.3], [-4.1, 4.894, -13.344], [-7.432, 5.466, -13.292], [0.008, 4.138, -11.578], [1.846, 2.801, -11.42], [-1.962, 8.119, -11.381], [-3.8, 9.492, -11.421], [-1.792, 2.785, -11.311], [-3.811, 3.958, -11.315], [-1.91, 6.702, -9.566], [0.015, 5.326, -9.626], [-5.711, 6.782, -9.535], [1.906, 6.723, -9.513], [-3.789, 10.809, -9.488], [-3.843, 5.417, -9.477], [-1.906, 8.066, -7.643], [-1.894, 2.696, -7.617], [-5.724, 8.107, -7.615], [-0.006, 4.063, -7.64], [-3.799, 9.431, -7.613], [-3.815, 4.034, -7.608], [-1.907, 6.736, -5.725], [-5.714, 6.744, -5.718], [-1.904, 1.348, -5.714], [-3.814, 5.39, -5.707], [-7.615, 5.393, -5.707], [-0.001, 5.388, -5.718], [-3.81, 4.041, -3.81], [-3.81, 9.429, -3.81], [0.0, 4.041, -3.81], [-1.905, 8.082, -3.81], [-5.715, 8.082, -3.81], [-1.905, 2.694, -3.81], [-1.905, 6.735, -1.905], [-5.715, 6.735, -1.905], [-1.905, 1.347, -1.905], [-3.81, 5.388, -1.905], [-3.81, 10.776, -1.905], [0.0, 5.388, -1.905], [-3.81, 4.041, 0.0], [-3.81, 9.429, 0.0], [0.0, 4.041, 0.0], [-1.905, 8.082, 0.0], [-5.715, 8.082, 0.0], [-1.905, 2.694, 0.0], [-1.905, 6.735, 1.905], [-5.715, 6.735, 1.905], [-1.905, 1.347, 1.905], [-3.81, 5.388, 1.905], [-7.62, 5.388, 1.905], [0.0, 5.388, 1.905], [-3.81, 4.041, 3.81], [-3.81, 9.429, 3.81], [0.0, 4.041, 3.81], [-1.905, 8.082, 3.81], [-5.715, 8.082, 3.81], [-1.905, 2.694, 3.81], [-1.908, 6.732, 5.723], [-5.716, 6.74, 5.715], [-1.906, 1.344, 5.712], [-3.815, 5.387, 5.71], [-7.617, 5.39, 5.71], [-0.003, 5.384, 5.721], [-3.819, 4.025, 7.606], [-3.803, 9.423, 7.61], [-0.01, 4.054, 7.638], [-5.727, 8.099, 7.616], [-1.899, 2.687, 7.619], [-1.91, 8.057, 7.645], [-3.848, 5.404, 9.478], [-3.795, 10.795, 9.489], [1.899, 6.71, 9.511], [-5.717, 6.769, 9.533], [0.008, 5.312, 9.628], [-1.916, 6.69, 9.565], [-3.819, 3.939, 11.311], [-1.798, 2.768, 11.311], [-3.809, 9.475, 11.417], [-1.972, 8.101, 11.385], [1.837, 2.783, 11.42], [-0.0, 4.122, 11.578], [-7.44, 5.447, 13.286], [-4.107, 4.887, 13.332], [-5.552, 6.773, 13.299], [-1.746, 1.468, 13.356], [-1.906, 6.955, 13.607], [-1.686, 2.999, 14.972], [-5.153, 7.768, 15.275], [0.619, 3.774, 15.276], [-0.576, 7.458, 15.282], [1.245, 6.017, 15.321], [-3.286, 6.359, 15.311], [-4.433, 9.958, 15.346], [-3.543, 4.123, 15.461], [-5.052, 3.808, 17.089], [-3.834, 8.197, 17.082], [-6.344, 7.258, 17.112], [0.001, 5.517, 17.102], [-1.23, 1.024, 17.112], [-1.891, 6.901, 17.184], [-0.589, 3.255, 17.274], [-2.46, 4.648, 17.274], [-3.193, 10.419, 17.279], [3.163, 4.614, 19.091], [-1.9, 2.82, 19.079], [-3.156, 6.415, 19.052], [-5.695, 5.514, 19.065], [0.686, 3.703, 19.081], [-0.624, 7.36, 19.034], [1.263, 5.965, 19.033], [-3.792, 4.184, 19.149], [-5.053, 7.751, 19.078], [-0.002, 5.519, 20.934], [-5.072, 3.721, 20.99], [1.28, 1.918, 20.977], [-1.248, 1.029, 20.931], [-2.509, 4.631, 20.995], [-3.799, 8.21, 20.976], [-1.891, 6.875, 20.948], [-6.973, 5.065, 20.983], [-0.611, 3.27, 20.978], [-3.184, 6.413, 22.838], [3.174, 4.612, 22.866], [-1.885, 2.823, 22.876], [-0.615, 7.314, 22.869], [-5.667, 5.497, 22.868], [0.646, 3.766, 22.895], [-5.088, 7.757, 22.886], [1.283, 5.98, 22.783], [-3.779, 4.164, 22.887]]}, "structure_relaxed_in_r2scan": {"lattice_angstrom": [[3.81, 5.388, 0.0], [-7.62, 5.388, 0.0], [1.266, -3.609, 41.935]], "species": ["Ni", "Ni", "Si", "Ni", "Si", "Si", "Si", "Si", "Si", "Ni", "Si", "Ni", "Si", "Si", "Si", "Ni", "Si", "S", "S", "S", "Zn", "Zn", "S", "Zn", "Zn", "S", "Zn", "S", "S", "Zn", "S", "S", "Zn", "Zn", "Zn", "Zn", "Zn", "S", "S", "S", "S", "S", "S", "Zn", "Zn", "Zn", "S", "S", "S", "Zn", "Zn", "Zn", "S", "S", "S", "Zn", "Zn", "Zn", "S", "S", "S", "Zn", "Zn", "Zn", "S", "S", "S", "Zn", "Zn", "Zn", "S", "S", "S", "Zn", "Zn", "Zn", "S", "S", "S", "Zn", "Zn", "Zn", "S", "S", "S", "Zn", "Zn", "Zn", "Zn", "Zn", "S", "S", "Zn", "S", "S", "Zn", "S", "Zn", "Zn", "S", "Zn", "Zn", "S", "S", "S", "Si", "Ni", "Si", "Si", "Ni", "Si", "Si", "Ni", "Si", "Si", "Si", "Si", "Si", "Ni", "Ni", "Si", "Ni", "Si", "Si", "Si", "Si", "Si", "Si", "Ni", "Ni", "Ni", "Si", "Si", "Si", "Si", "Si", "Si", "Ni", "Ni", "Ni", "Si", "Si", "Si", "Si", "Si", "Si", "Ni", "Ni", "Ni"], "cartesian_positions_angstrom": [[-3.166, 10.455, -17.279], [-0.611, 3.289, -17.244], [-2.458, 4.692, -17.316], [-1.878, 6.934, -17.202], [-1.217, 1.044, -17.113], [0.012, 5.542, -17.104], [-6.349, 7.299, -17.102], [-3.809, 8.226, -17.074], [-5.03, 3.808, -17.116], [-3.516, 4.145, -15.484], [-4.414, 9.985, -15.373], [1.278, 6.018, -15.322], [-3.241, 6.389, -15.337], [-0.538, 7.457, -15.318], [0.623, 3.794, -15.265], [-5.136, 7.796, -15.266], [-1.676, 3.002, -14.972], [-1.884, 7.045, -13.633], [-1.742, 1.504, -13.336], [-5.545, 6.774, -13.286], [-4.067, 4.939, -13.344], [-7.446, 5.46, -13.28], [0.012, 4.152, -11.565], [1.834, 2.797, -11.414], [-1.958, 8.125, -11.371], [-3.81, 9.484, -11.407], [-1.785, 2.797, -11.301], [-3.808, 3.968, -11.325], [-1.91, 6.706, -9.556], [0.018, 5.334, -9.616], [-5.714, 6.78, -9.528], [1.907, 6.729, -9.508], [-3.792, 10.811, -9.487], [-3.844, 5.421, -9.484], [-1.904, 8.068, -7.639], [-1.895, 2.699, -7.614], [-5.723, 8.106, -7.612], [-0.004, 4.061, -7.635], [-3.798, 9.431, -7.613], [-3.814, 4.037, -7.613], [-1.906, 6.735, -5.723], [-5.713, 6.743, -5.717], [-1.903, 1.348, -5.713], [-3.813, 5.389, -5.711], [-7.615, 5.392, -5.71], [-0.0, 5.388, -5.72], [-3.81, 4.041, -3.81], [-3.81, 9.429, -3.81], [0.0, 4.041, -3.81], [-1.905, 8.082, -3.81], [-5.715, 8.082, -3.81], [-1.905, 2.694, -3.81], [-1.905, 6.735, -1.905], [-5.715, 6.735, -1.905], [-1.905, 1.347, -1.905], [-3.81, 5.388, -1.905], [-3.81, 10.776, -1.905], [0.0, 5.388, -1.905], [-3.81, 4.041, 0.0], [-3.81, 9.429, 0.0], [0.0, 4.041, 0.0], [-1.905, 8.082, 0.0], [-5.715, 8.082, 0.0], [-1.905, 2.694, 0.0], [-1.905, 6.735, 1.905], [-5.715, 6.735, 1.905], [-1.905, 1.347, 1.905], [-3.81, 5.388, 1.905], [-7.62, 5.388, 1.905], [0.0, 5.388, 1.905], [-3.81, 4.041, 3.81], [-3.81, 9.429, 3.81], [0.0, 4.041, 3.81], [-1.905, 8.082, 3.81], [-5.715, 8.082, 3.81], [-1.905, 2.694, 3.81], [-1.909, 6.731, 5.721], [-5.717, 6.739, 5.716], [-1.906, 1.344, 5.712], [-3.816, 5.386, 5.713], [-7.618, 5.388, 5.712], [-0.003, 5.384, 5.723], [-3.82, 4.029, 7.612], [-3.805, 9.423, 7.612], [-0.01, 4.053, 7.635], [-5.729, 8.098, 7.614], [-1.901, 2.69, 7.616], [-1.91, 8.06, 7.64], [-3.855, 5.409, 9.485], [-3.803, 10.797, 9.489], [1.898, 6.718, 9.508], [-5.725, 6.767, 9.527], [0.009, 5.321, 9.619], [-1.92, 6.693, 9.554], [-3.824, 3.953, 11.323], [-1.799, 2.786, 11.303], [-3.824, 9.461, 11.405], [-1.971, 8.103, 11.376], [1.818, 2.778, 11.417], [-0.001, 4.137, 11.567], [-7.476, 5.44, 13.274], [-4.105, 4.911, 13.345], [-5.573, 6.753, 13.289], [-1.766, 1.48, 13.329], [-1.888, 6.995, 13.62], [-1.698, 2.953, 14.997], [-5.153, 7.758, 15.278], [0.601, 3.758, 15.281], [-0.551, 7.443, 15.302], [1.261, 5.985, 15.312], [-3.25, 6.364, 15.328], [-4.439, 9.948, 15.372], [-3.534, 4.122, 15.476], [-5.039, 3.783, 17.116], [-3.823, 8.196, 17.081], [-6.361, 7.277, 17.119], [-0.004, 5.516, 17.098], [-1.226, 1.026, 17.098], [-1.885, 6.915, 17.188], [-0.608, 3.269, 17.281], [-2.462, 4.67, 17.299], [-3.175, 10.433, 17.267], [3.171, 4.617, 19.086], [-1.918, 2.813, 19.085], [-3.165, 6.419, 19.055], [-5.687, 5.513, 19.081], [0.69, 3.709, 19.085], [-0.613, 7.374, 19.035], [1.264, 5.96, 19.024], [-3.785, 4.195, 19.178], [-5.052, 7.756, 19.073], [-0.01, 5.524, 20.925], [-5.08, 3.726, 20.998], [1.28, 1.919, 20.976], [-1.236, 1.042, 20.914], [-2.491, 4.644, 21.009], [-3.793, 8.218, 20.979], [-1.891, 6.884, 20.936], [-6.977, 5.069, 20.992], [-0.606, 3.276, 20.976], [-3.174, 6.417, 22.84], [3.16, 4.609, 22.868], [-1.892, 2.829, 22.867], [-0.599, 7.322, 22.852], [-5.664, 5.501, 22.875], [0.662, 3.78, 22.886], [-5.084, 7.752, 22.885], [1.286, 5.99, 22.749], [-3.776, 4.173, 22.889]]}}, {"contact_face": "(100)", "contact_strains_percent": [6.1, 0.1], "area_angstrom2": 61.6, "formula": "Ni25S42Si40Zn40", "electron_barrier_eV": 1.9, "hole_barrier_eV": 1.46, "interface_energy_J_per_m2": 1.08, "rough_electron_barriers_at_the_semiconductors_upper_and_lower_faces_from_the_field_in_its_middle_eV": [1.73, 2.08], "k_mesh": [6, 2, 1], "largest_force_eV_per_angstrom": 0.039, "relaxation_settled": true, "thickest_mixed_layer_angstrom": 0.0, "contact_atoms": 65, "contact_atoms_over_3.6_angstrom_from_the_semiconductors": 40, "structure_from_the_learned_potential": {"lattice_angstrom": [[0.0, 5.388, 0.0], [-11.43, 0.0, 0.0], [1.895, -0.294, 40.537]], "species": ["Ni", "Ni", "Ni", "Ni", "Si", "Si", "Si", "Si", "Si", "Si", "Si", "Si", "Ni", "Ni", "Ni", "Ni", "S", "S", "Zn", "Zn", "S", "S", "S", "S", "Zn", "Zn", "Zn", "Zn", "Zn", "Zn", "S", "S", "S", "S", "S", "S", "Zn", "Zn", "Zn", "S", "S", "S", "Zn", "Zn", "Zn", "S", "S", "S", "Zn", "Zn", "Zn", "S", "S", "S", "Zn", "Zn", "Zn", "S", "S", "S", "Zn", "Zn", "Zn", "S", "S", "S", "Zn", "Zn", "Zn", "S", "S", "S", "Zn", "Zn", "Zn", "S", "S", "S", "Zn", "Zn", "Zn", "Zn", "Zn", "S", "S", "S", "Zn", "Zn", "S", "S", "Zn", "Zn", "S", "S", "Zn", "Zn", "S", "S", "Ni", "Ni", "Ni", "Ni", "Ni", "Si", "Si", "Si", "Si", "Si", "Si", "Si", "Si", "Ni", "Ni", "Ni", "Ni", "Si", "Si", "Si", "Si", "Si", "Si", "Si", "Si", "Ni", "Ni", "Ni", "Ni", "Si", "Si", "Si", "Si", "Si", "Si", "Si", "Si", "Ni", "Ni", "Ni", "Ni", "Si", "Si", "Si", "Si", "Si", "Si", "Si", "Si"], "cartesian_positions_angstrom": [[0.007, 0.645, -15.464], [-5.708, 0.614, -15.462], [-2.907, 3.302, -15.402], [-8.51, 3.302, -15.402], [-1.37, 4.65, -14.119], [-10.052, 4.645, -14.119], [-4.364, 4.598, -14.132], [-7.058, 4.604, -14.131], [-9.91, 1.888, -14.0], [-1.513, 1.887, -14.001], [-4.325, 1.923, -13.996], [-7.097, 1.921, -13.995], [0.0, 3.262, -13.024], [-2.938, 0.457, -12.964], [-8.487, 0.458, -12.964], [-5.712, 3.351, -12.778], [-7.631, 4.229, -11.57], [-3.791, 4.233, -11.571], [-9.43, 2.62, -11.42], [-1.992, 2.625, -11.412], [-11.424, 3.802, -10.918], [-5.714, 1.471, -9.689], [-1.987, 1.306, -9.509], [-9.439, 1.306, -9.511], [-7.46, 5.434, -9.478], [-3.967, 5.434, -9.477], [-11.427, 5.517, -9.388], [-5.715, 2.618, -7.699], [-1.916, 2.723, -7.629], [-9.513, 2.722, -7.631], [-7.59, 4.032, -7.633], [-3.838, 4.032, -7.632], [0.001, 4.06, -7.552], [-1.918, 1.357, -5.724], [-9.511, 1.358, -5.725], [-5.714, 1.35, -5.724], [-11.429, 0.032, -5.678], [-7.607, -0.005, -5.726], [-3.822, -0.005, -5.725], [-11.43, 4.041, -3.81], [-7.62, 4.041, -3.81], [-3.81, 4.041, -3.81], [-9.525, 2.694, -3.81], [-5.715, 2.694, -3.81], [-1.905, 2.694, -3.81], [-9.525, 1.347, -1.905], [-5.715, 1.347, -1.905], [-1.905, 1.347, -1.905], [-7.62, 0.0, -1.905], [-3.81, 0.0, -1.905], [-11.43, 0.0, -1.905], [-7.62, 4.041, 0.0], [-3.81, 4.041, 0.0], [-11.43, 4.041, 0.0], [-5.715, 2.694, 0.0], [-1.905, 2.694, 0.0], [-9.525, 2.694, 0.0], [-5.715, 1.347, 1.905], [-1.905, 1.347, 1.905], [-9.525, 1.347, 1.905], [-3.81, 0.0, 1.905], [-11.43, 0.0, 1.905], [-7.62, 0.0, 1.905], [-3.81, 4.041, 3.81], [-11.43, 4.041, 3.81], [-7.62, 4.041, 3.81], [-1.905, 2.694, 3.81], [-9.525, 2.694, 3.81], [-5.715, 2.694, 3.81], [-1.911, 1.347, 5.72], [-9.526, 1.332, 5.694], [-5.71, 1.348, 5.721], [-11.442, -0.001, 5.712], [-7.609, -0.001, 5.712], [-3.811, -0.009, 5.729], [-0.013, 4.034, 7.618], [-7.609, 4.034, 7.618], [-3.811, 4.048, 7.65], [-9.525, 2.704, 7.565], [-1.927, 2.68, 7.638], [-5.695, 2.68, 7.639], [-7.586, 5.404, 9.508], [-0.039, 5.405, 9.506], [-9.527, 1.324, 9.447], [-1.939, 1.338, 9.552], [-5.686, 1.339, 9.554], [-3.813, 5.3, 9.641], [-9.526, 2.816, 11.194], [-0.055, 4.019, 11.397], [-7.568, 4.02, 11.399], [-2.042, 2.714, 11.43], [-5.581, 2.713, 11.433], [-3.812, 4.125, 11.62], [-9.528, 1.422, 13.076], [-7.593, 5.306, 13.308], [-0.032, 5.304, 13.306], [-1.901, 1.386, 13.443], [-5.724, 1.387, 13.446], [-3.816, 0.452, 14.697], [-1.007, 2.914, 14.887], [-6.624, 2.916, 14.886], [-9.537, 2.841, 14.897], [-9.532, 0.229, 14.987], [-2.438, 4.363, 15.903], [-5.191, 4.36, 15.904], [-7.965, 4.342, 15.968], [-11.094, 4.341, 15.97], [-2.431, 1.649, 16.064], [-5.195, 1.654, 16.064], [-8.041, 1.601, 16.117], [-11.02, 1.6, 16.119], [-3.81, 3.028, 17.362], [-6.57, 0.305, 17.379], [-1.053, 0.304, 17.381], [-9.525, 3.021, 17.401], [-5.217, 4.343, 18.628], [-2.415, 1.671, 18.665], [-10.984, 4.355, 18.602], [-8.078, 1.648, 18.633], [-8.069, 4.357, 18.602], [-5.209, 1.671, 18.664], [-2.406, 4.344, 18.63], [-10.976, 1.649, 18.634], [-9.526, 0.314, 19.916], [-6.673, 3.002, 19.944], [-3.812, 0.305, 19.969], [-0.949, 3.002, 19.945], [-5.25, 1.653, 21.25], [-2.373, 4.348, 21.239], [-10.942, 1.658, 21.25], [-8.107, 4.352, 21.233], [-8.111, 1.658, 21.25], [-5.252, 4.349, 21.24], [-2.375, 1.654, 21.251], [-10.946, 4.353, 21.233], [-9.527, 3.016, 22.557], [-6.684, 0.31, 22.54], [-3.812, 2.996, 22.525], [-0.941, 0.31, 22.541], [-5.237, 4.351, 23.818], [-2.384, 1.658, 23.86], [-10.969, 4.346, 23.862], [-8.071, 1.674, 23.879], [-8.088, 4.347, 23.863], [-5.243, 1.658, 23.86], [-2.39, 4.352, 23.82], [-10.986, 1.675, 23.88]]}, "structure_relaxed_in_r2scan": {"lattice_angstrom": [[0.0, 5.388, 0.0], [-11.43, 0.0, 0.0], [1.898, -0.268, 40.487]], "species": ["Ni", "Ni", "Ni", "Ni", "Si", "Si", "Si", "Si", "Si", "Si", "Si", "Si", "Ni", "Ni", "Ni", "Ni", "S", "S", "Zn", "Zn", "S", "S", "S", "S", "Zn", "Zn", "Zn", "Zn", "Zn", "Zn", "S", "S", "S", "S", "S", "S", "Zn", "Zn", "Zn", "S", "S", "S", "Zn", "Zn", "Zn", "S", "S", "S", "Zn", "Zn", "Zn", "S", "S", "S", "Zn", "Zn", "Zn", "S", "S", "S", "Zn", "Zn", "Zn", "S", "S", "S", "Zn", "Zn", "Zn", "S", "S", "S", "Zn", "Zn", "Zn", "S", "S", "S", "Zn", "Zn", "Zn", "Zn", "Zn", "S", "S", "S", "Zn", "Zn", "S", "S", "Zn", "Zn", "S", "S", "Zn", "Zn", "S", "S", "Ni", "Ni", "Ni", "Ni", "Ni", "Si", "Si", "Si", "Si", "Si", "Si", "Si", "Si", "Ni", "Ni", "Ni", "Ni", "Si", "Si", "Si", "Si", "Si", "Si", "Si", "Si", "Ni", "Ni", "Ni", "Ni", "Si", "Si", "Si", "Si", "Si", "Si", "Si", "Si", "Ni", "Ni", "Ni", "Ni", "Si", "Si", "Si", "Si", "Si", "Si", "Si", "Si"], "cartesian_positions_angstrom": [[0.004, 0.606, -15.459], [-5.712, 0.563, -15.457], [-2.908, 3.282, -15.4], [-8.516, 3.282, -15.4], [-1.383, 4.634, -14.124], [-10.04, 4.633, -14.124], [-4.361, 4.569, -14.103], [-7.062, 4.57, -14.103], [-9.901, 1.872, -14.014], [-1.522, 1.872, -14.013], [-4.338, 1.904, -14.004], [-7.086, 1.903, -14.004], [0.003, 3.229, -13.03], [-2.936, 0.444, -12.96], [-8.488, 0.444, -12.959], [-5.712, 3.313, -12.742], [-7.635, 4.21, -11.568], [-3.79, 4.211, -11.569], [-9.459, 2.643, -11.41], [-1.966, 2.645, -11.409], [-11.427, 3.882, -10.962], [-5.714, 1.482, -9.696], [-1.979, 1.329, -9.505], [-9.448, 1.328, -9.505], [-7.467, 5.447, -9.491], [-3.961, 5.447, -9.491], [-11.428, 5.535, -9.367], [-5.714, 2.625, -7.704], [-1.923, 2.734, -7.622], [-9.505, 2.734, -7.622], [-7.589, 4.044, -7.641], [-3.839, 4.044, -7.641], [0.001, 4.058, -7.557], [-1.916, 1.358, -5.723], [-9.513, 1.358, -5.723], [-5.714, 1.356, -5.727], [-11.429, 0.031, -5.679], [-7.606, -0.003, -5.726], [-3.823, -0.003, -5.726], [-11.43, 4.041, -3.81], [-7.62, 4.041, -3.81], [-3.81, 4.041, -3.81], [-9.525, 2.694, -3.81], [-5.715, 2.694, -3.81], [-1.905, 2.694, -3.81], [-9.525, 1.347, -1.905], [-5.715, 1.347, -1.905], [-1.905, 1.347, -1.905], [-7.62, 0.0, -1.905], [-3.81, 0.0, -1.905], [-11.43, 0.0, -1.905], [-7.62, 4.041, 0.0], [-3.81, 4.041, 0.0], [-11.43, 4.041, 0.0], [-5.715, 2.694, 0.0], [-1.905, 2.694, 0.0], [-9.525, 2.694, 0.0], [-5.715, 1.347, 1.905], [-1.905, 1.347, 1.905], [-9.525, 1.347, 1.905], [-3.81, 0.0, 1.905], [-11.43, 0.0, 1.905], [-7.62, 0.0, 1.905], [-3.81, 4.041, 3.81], [-11.43, 4.041, 3.81], [-7.62, 4.041, 3.81], [-1.905, 2.694, 3.81], [-9.525, 2.694, 3.81], [-5.715, 2.694, 3.81], [-1.912, 1.351, 5.729], [-9.525, 1.336, 5.701], [-5.71, 1.351, 5.729], [-11.443, -0.001, 5.713], [-7.608, -0.001, 5.713], [-3.811, -0.01, 5.732], [-0.014, 4.04, 7.625], [-7.609, 4.04, 7.625], [-3.811, 4.055, 7.663], [-9.526, 2.712, 7.568], [-1.928, 2.686, 7.644], [-5.694, 2.686, 7.645], [-7.583, 5.417, 9.51], [-0.041, 5.417, 9.51], [-9.527, 1.332, 9.455], [-1.938, 1.354, 9.571], [-5.686, 1.354, 9.571], [-3.812, 5.313, 9.653], [-9.527, 2.824, 11.196], [-0.049, 4.038, 11.407], [-7.575, 4.038, 11.407], [-2.038, 2.738, 11.446], [-5.587, 2.737, 11.446], [-3.812, 4.142, 11.638], [-9.528, 1.454, 13.102], [-7.596, 5.325, 13.321], [-0.031, 5.325, 13.321], [-1.898, 1.394, 13.461], [-5.729, 1.394, 13.461], [-3.815, 0.432, 14.657], [-0.985, 2.911, 14.907], [-6.643, 2.912, 14.907], [-9.528, 2.843, 14.899], [-9.528, 0.214, 14.987], [-2.438, 4.364, 15.91], [-5.19, 4.363, 15.911], [-7.97, 4.341, 15.996], [-11.087, 4.341, 15.995], [-2.434, 1.632, 16.044], [-5.194, 1.632, 16.044], [-8.059, 1.587, 16.137], [-10.998, 1.587, 16.137], [-3.814, 2.999, 17.343], [-6.573, 0.31, 17.373], [-1.055, 0.31, 17.372], [-9.528, 3.005, 17.412], [-5.22, 4.331, 18.619], [-2.416, 1.662, 18.666], [-10.989, 4.354, 18.608], [-8.069, 1.641, 18.641], [-8.068, 4.354, 18.608], [-5.211, 1.662, 18.667], [-2.407, 4.331, 18.619], [-10.988, 1.641, 18.641], [-9.529, 0.301, 19.911], [-6.668, 3.007, 19.941], [-3.814, 0.276, 19.944], [-0.959, 3.007, 19.94], [-5.244, 1.641, 21.229], [-2.385, 4.339, 21.225], [-10.948, 1.654, 21.231], [-8.108, 4.349, 21.22], [-8.109, 1.654, 21.231], [-5.242, 4.339, 21.225], [-2.384, 1.641, 21.229], [-10.95, 4.349, 21.22], [-9.528, 3.004, 22.531], [-6.68, 0.313, 22.504], [-3.814, 2.962, 22.498], [-0.947, 0.312, 22.505], [-5.231, 4.345, 23.773], [-2.381, 1.65, 23.824], [-10.974, 4.351, 23.817], [-8.073, 1.667, 23.834], [-8.083, 4.35, 23.817], [-5.246, 1.65, 23.824], [-2.396, 4.344, 23.774], [-10.983, 1.667, 23.834]]}}, {"contact_face": "(100)", "contact_strains_percent": [0.1, -5.7], "area_angstrom2": 82.1, "formula": "Ni30S52Si48Zn52", "electron_barrier_eV": 1.53, "hole_barrier_eV": 1.83, "interface_energy_J_per_m2": 1.14, "k_mesh": [4, 4, 1], "largest_force_eV_per_angstrom": 0.051, "relaxation_settled": true, "thickest_mixed_layer_angstrom": 0.0, "contact_atoms": 78, "contact_atoms_over_3.6_angstrom_from_the_semiconductors": 50, "structure_from_the_learned_potential": {"lattice_angstrom": [[7.62, 0.0, 0.0], [0.0, 10.776, 0.0], [-0.005, 3.559, 37.288]], "species": ["Ni", "Ni", "Ni", "Ni", "Ni", "Ni", "Si", "Si", "Si", "Si", "Si", "Si", "Si", "Si", "Si", "Si", "Si", "Si", "Ni", "Ni", "Ni", "Ni", "Ni", "Ni", "Zn", "Zn", "Zn", "Zn", "S", "S", "S", "S", "S", "S", "Zn", "Zn", "S", "S", "Zn", "Zn", "Zn", "Zn", "Zn", "Zn", "S", "S", "S", "S", "S", "S", "S", "S", "Zn", "Zn", "Zn", "Zn", "S", "S", "S", "S", "Zn", "Zn", "Zn", "Zn", "S", "S", "S", "S", "Zn", "Zn", "Zn", "Zn", "S", "S", "S", "S", "Zn", "Zn", "Zn", "Zn", "S", "S", "S", "S", "Zn", "Zn", "Zn", "Zn", "S", "S", "S", "S", "Zn", "Zn", "Zn", "Zn", "S", "S", "S", "S", "Zn", "Zn", "Zn", "Zn", "S", "S", "S", "S", "Zn", "Zn", "Zn", "Zn", "Zn", "Zn", "S", "S", "Zn", "Zn", "S", "S", "S", "S", "S", "S", "Zn", "Zn", "Zn", "Zn", "Ni", "Ni", "Ni", "Ni", "Ni", "Ni", "Si", "Si", "Si", "Si", "Si", "Si", "Si", "Si", "Si", "Si", "Si", "Si", "Ni", "Ni", "Ni", "Ni", "Ni", "Ni", "Si", "Si", "Si", "Si", "Si", "Si", "Si", "Si", "Si", "Si", "Si", "Si", "Ni", "Ni", "Ni", "Ni", "Ni", "Ni", "Si", "Si", "Si", "Si", "Si", "Si", "Si", "Si", "Si", "Si", "Si", "Si"], "cartesian_positions_angstrom": [[1.909, 1.128, -15.913], [5.719, 1.128, -15.913], [1.909, 4.721, -15.949], [5.719, 4.721, -15.949], [1.909, 8.171, -15.876], [5.718, 8.171, -15.876], [3.814, 4.699, -14.66], [7.624, 4.699, -14.66], [7.624, 1.111, -14.509], [3.814, 1.111, -14.509], [7.624, 8.172, -14.492], [3.814, 8.172, -14.492], [1.908, 10.071, -14.455], [5.718, 10.071, -14.455], [1.908, 2.894, -14.413], [5.718, 2.894, -14.413], [1.908, 6.455, -14.253], [5.718, 6.455, -14.252], [7.623, 10.06, -13.274], [3.813, 10.06, -13.274], [7.624, 2.96, -13.22], [3.814, 2.96, -13.22], [3.813, 6.304, -13.065], [7.623, 6.304, -13.065], [5.72, 2.949, -11.566], [1.91, 2.949, -11.566], [1.902, 7.673, -11.542], [5.712, 7.673, -11.542], [7.623, 4.493, -11.509], [3.814, 4.493, -11.509], [7.616, 9.144, -11.298], [3.807, 9.144, -11.297], [1.906, 1.45, -9.735], [5.716, 1.449, -9.735], [3.811, 10.815, -9.647], [7.622, 10.815, -9.647], [1.906, 6.691, -9.402], [5.716, 6.69, -9.402], [7.62, 5.419, -9.298], [3.81, 5.419, -9.298], [1.905, 2.619, -7.676], [5.715, 2.619, -7.676], [1.907, 8.171, -7.606], [5.717, 8.17, -7.606], [3.812, 9.524, -7.665], [7.621, 9.523, -7.665], [7.62, 3.953, -7.563], [3.81, 3.953, -7.563], [5.716, 6.758, -5.735], [5.715, 1.343, -5.728], [1.906, 6.758, -5.736], [1.905, 1.343, -5.728], [0.0, 0.006, -5.703], [0.002, 5.396, -5.698], [3.81, 0.006, -5.703], [3.811, 5.396, -5.698], [0.0, 9.429, -3.81], [0.0, 4.041, -3.81], [3.81, 9.429, -3.81], [3.81, 4.041, -3.81], [1.905, 2.694, -3.81], [1.905, 8.082, -3.81], [5.715, 2.694, -3.81], [5.715, 8.082, -3.81], [1.905, 1.347, -1.905], [1.905, 6.735, -1.905], [5.715, 1.347, -1.905], [5.715, 6.735, -1.905], [3.81, 5.388, -1.905], [3.81, 0.0, -1.905], [7.62, 5.388, -1.905], [7.62, 0.0, -1.905], [3.81, 4.041, 0.0], [3.81, 9.429, 0.0], [0.0, 4.041, 0.0], [0.0, 9.429, 0.0], [5.715, 8.082, 0.0], [5.715, 2.694, 0.0], [1.905, 8.082, 0.0], [1.905, 2.694, 0.0], [5.715, 6.735, 1.905], [5.715, 1.347, 1.905], [1.905, 6.735, 1.905], [1.905, 1.347, 1.905], [0.0, 0.0, 1.905], [0.0, 5.388, 1.905], [3.81, 0.0, 1.905], [3.81, 5.388, 1.905], [0.0, 9.429, 3.81], [0.0, 4.041, 3.81], [3.81, 9.429, 3.81], [3.81, 4.041, 3.81], [1.905, 2.694, 3.81], [1.905, 8.082, 3.81], [5.715, 2.694, 3.81], [5.715, 8.082, 3.81], [1.905, 1.342, 5.727], [1.905, 6.755, 5.733], [5.715, 1.342, 5.727], [5.715, 6.755, 5.733], [3.811, 5.394, 5.701], [3.81, 0.005, 5.705], [0.001, 5.394, 5.701], [0.0, 0.005, 5.705], [3.81, 3.95, 7.562], [7.62, 3.95, 7.562], [3.809, 9.518, 7.662], [7.619, 9.518, 7.662], [1.904, 8.165, 7.606], [5.714, 8.165, 7.606], [5.715, 2.614, 7.678], [1.905, 2.614, 7.678], [3.81, 5.411, 9.303], [0.001, 5.411, 9.303], [5.715, 6.683, 9.402], [1.905, 6.683, 9.402], [3.812, 10.803, 9.649], [0.002, 10.803, 9.649], [5.716, 1.438, 9.73], [1.906, 1.438, 9.73], [0.003, 9.135, 11.294], [3.813, 9.135, 11.294], [-0.002, 4.473, 11.506], [3.808, 4.473, 11.506], [1.908, 7.661, 11.542], [5.718, 7.661, 11.543], [1.903, 2.937, 11.56], [5.713, 2.937, 11.559], [3.799, 6.263, 13.08], [7.608, 6.263, 13.08], [-0.004, 2.941, 13.214], [3.806, 2.941, 13.214], [7.612, 10.064, 13.264], [3.802, 10.064, 13.264], [1.895, 6.416, 14.268], [5.705, 6.416, 14.269], [1.9, 2.866, 14.406], [5.71, 2.866, 14.406], [5.708, 10.072, 14.443], [1.898, 10.072, 14.443], [-0.006, 8.159, 14.458], [3.804, 8.159, 14.458], [-0.004, 1.1, 14.524], [3.805, 1.1, 14.524], [3.806, 4.659, 14.682], [-0.004, 4.659, 14.682], [1.901, 8.169, 15.84], [5.711, 8.169, 15.84], [1.902, 4.648, 15.977], [5.712, 4.648, 15.977], [1.902, 1.116, 15.927], [5.712, 1.116, 15.927], [-0.003, 8.206, 17.142], [-0.002, 4.637, 17.279], [-0.002, 1.083, 17.212], [3.807, 8.206, 17.142], [3.808, 4.637, 17.279], [3.808, 1.083, 17.212], [5.712, 10.017, 17.206], [5.712, 6.452, 17.339], [5.712, 2.85, 17.387], [1.902, 10.017, 17.206], [1.902, 6.452, 17.339], [1.902, 2.85, 17.387], [3.809, 6.458, 18.655], [3.808, 2.835, 18.723], [3.808, 10.018, 18.556], [-0.001, 6.458, 18.655], [-0.002, 2.835, 18.723], [-0.002, 10.018, 18.556], [5.714, 6.46, 19.97], [5.713, 2.822, 20.072], [5.713, 10.03, 19.884], [1.904, 6.46, 19.97], [1.904, 2.822, 20.072], [1.904, 10.03, 19.884], [3.808, 8.267, 20.04], [3.808, 4.661, 20.1], [3.808, 0.996, 20.09], [-0.002, 8.267, 20.04], [-0.002, 4.661, 20.1], [-0.002, 0.996, 20.09]]}, "structure_relaxed_in_r2scan": {"lattice_angstrom": [[7.62, 0.0, 0.0], [0.0, 10.776, 0.0], [-0.006, 3.57, 37.338]], "species": ["Ni", "Ni", "Ni", "Ni", "Ni", "Ni", "Si", "Si", "Si", "Si", "Si", "Si", "Si", "Si", "Si", "Si", "Si", "Si", "Ni", "Ni", "Ni", "Ni", "Ni", "Ni", "Zn", "Zn", "Zn", "Zn", "S", "S", "S", "S", "S", "S", "Zn", "Zn", "S", "S", "Zn", "Zn", "Zn", "Zn", "Zn", "Zn", "S", "S", "S", "S", "S", "S", "S", "S", "Zn", "Zn", "Zn", "Zn", "S", "S", "S", "S", "Zn", "Zn", "Zn", "Zn", "S", "S", "S", "S", "Zn", "Zn", "Zn", "Zn", "S", "S", "S", "S", "Zn", "Zn", "Zn", "Zn", "S", "S", "S", "S", "Zn", "Zn", "Zn", "Zn", "S", "S", "S", "S", "Zn", "Zn", "Zn", "Zn", "S", "S", "S", "S", "Zn", "Zn", "Zn", "Zn", "S", "S", "S", "S", "Zn", "Zn", "Zn", "Zn", "Zn", "Zn", "S", "S", "Zn", "Zn", "S", "S", "S", "S", "S", "S", "Zn", "Zn", "Zn", "Zn", "Ni", "Ni", "Ni", "Ni", "Ni", "Ni", "Si", "Si", "Si", "Si", "Si", "Si", "Si", "Si", "Si", "Si", "Si", "Si", "Ni", "Ni", "Ni", "Ni", "Ni", "Ni", "Si", "Si", "Si", "Si", "Si", "Si", "Si", "Si", "Si", "Si", "Si", "Si", "Ni", "Ni", "Ni", "Ni", "Ni", "Ni", "Si", "Si", "Si", "Si", "Si", "Si", "Si", "Si", "Si", "Si", "Si", "Si"], "cartesian_positions_angstrom": [[1.908, 1.126, -15.932], [5.718, 1.126, -15.932], [1.908, 4.725, -15.952], [5.718, 4.725, -15.952], [1.908, 8.169, -15.908], [5.718, 8.169, -15.908], [3.813, 4.686, -14.642], [7.623, 4.686, -14.642], [7.623, 1.109, -14.498], [3.813, 1.109, -14.498], [7.623, 8.154, -14.497], [3.813, 8.154, -14.497], [1.908, 10.071, -14.485], [5.718, 10.071, -14.485], [1.908, 2.886, -14.434], [5.718, 2.886, -14.434], [1.908, 6.469, -14.256], [5.718, 6.469, -14.256], [7.623, 10.036, -13.294], [3.813, 10.036, -13.294], [7.623, 2.945, -13.216], [3.813, 2.945, -13.216], [3.813, 6.296, -13.05], [7.623, 6.296, -13.05], [5.718, 2.953, -11.559], [1.908, 2.953, -11.559], [1.905, 7.738, -11.528], [5.714, 7.738, -11.528], [7.622, 4.479, -11.497], [3.813, 4.479, -11.497], [7.619, 9.154, -11.274], [3.809, 9.154, -11.274], [1.906, 1.446, -9.722], [5.716, 1.446, -9.722], [3.811, 10.816, -9.644], [7.621, 10.816, -9.644], [1.906, 6.681, -9.406], [5.716, 6.681, -9.406], [7.62, 5.399, -9.311], [3.81, 5.399, -9.311], [1.905, 2.617, -7.677], [5.715, 2.617, -7.677], [1.906, 8.165, -7.622], [5.716, 8.165, -7.622], [3.811, 9.516, -7.654], [7.621, 9.516, -7.654], [7.62, 3.95, -7.554], [3.81, 3.95, -7.554], [5.715, 6.756, -5.73], [5.715, 1.34, -5.72], [1.905, 6.756, -5.73], [1.905, 1.34, -5.72], [0.0, 0.005, -5.707], [0.0, 5.398, -5.705], [3.81, 0.005, -5.707], [3.81, 5.398, -5.705], [0.0, 9.429, -3.81], [0.0, 4.041, -3.81], [3.81, 9.429, -3.81], [3.81, 4.041, -3.81], [1.905, 2.694, -3.81], [1.905, 8.082, -3.81], [5.715, 2.694, -3.81], [5.715, 8.082, -3.81], [1.905, 1.347, -1.905], [1.905, 6.735, -1.905], [5.715, 1.347, -1.905], [5.715, 6.735, -1.905], [3.81, 5.388, -1.905], [3.81, 0.0, -1.905], [7.62, 5.388, -1.905], [7.62, 0.0, -1.905], [3.81, 4.041, 0.0], [3.81, 9.429, 0.0], [0.0, 4.041, 0.0], [0.0, 9.429, 0.0], [5.715, 8.082, 0.0], [5.715, 2.694, 0.0], [1.905, 8.082, 0.0], [1.905, 2.694, 0.0], [5.715, 6.735, 1.905], [5.715, 1.347, 1.905], [1.905, 6.735, 1.905], [1.905, 1.347, 1.905], [0.0, 0.0, 1.905], [0.0, 5.388, 1.905], [3.81, 0.0, 1.905], [3.81, 5.388, 1.905], [0.0, 9.429, 3.81], [0.0, 4.041, 3.81], [3.81, 9.429, 3.81], [3.81, 4.041, 3.81], [1.905, 2.694, 3.81], [1.905, 8.082, 3.81], [5.715, 2.694, 3.81], [5.715, 8.082, 3.81], [1.905, 1.336, 5.716], [1.905, 6.753, 5.728], [5.715, 1.336, 5.716], [5.715, 6.753, 5.728], [3.81, 5.397, 5.704], [3.81, 0.002, 5.707], [0.0, 5.397, 5.704], [0.0, 0.002, 5.707], [3.81, 3.944, 7.547], [7.62, 3.944, 7.547], [3.81, 9.507, 7.649], [7.62, 9.507, 7.649], [1.905, 8.158, 7.621], [5.714, 8.158, 7.621], [5.715, 2.612, 7.672], [1.905, 2.612, 7.672], [3.81, 5.384, 9.308], [0.0, 5.384, 9.308], [5.715, 6.667, 9.402], [1.905, 6.667, 9.402], [3.811, 10.807, 9.638], [0.001, 10.807, 9.638], [5.716, 1.435, 9.712], [1.906, 1.435, 9.712], [0.004, 9.149, 11.263], [3.814, 9.149, 11.263], [-0.003, 4.45, 11.484], [3.807, 4.45, 11.484], [1.909, 7.723, 11.52], [5.719, 7.723, 11.52], [1.903, 2.936, 11.544], [5.712, 2.936, 11.544], [3.802, 6.247, 13.064], [7.612, 6.247, 13.064], [-0.003, 2.923, 13.207], [3.807, 2.923, 13.207], [7.617, 10.051, 13.27], [3.807, 10.051, 13.27], [1.898, 6.418, 14.269], [5.708, 6.418, 14.269], [1.902, 2.863, 14.437], [5.712, 2.863, 14.437], [5.712, 10.072, 14.46], [1.902, 10.072, 14.46], [-0.005, 8.141, 14.438], [3.805, 8.141, 14.438], [-0.003, 1.099, 14.505], [3.807, 1.099, 14.505], [3.807, 4.644, 14.662], [-0.003, 4.644, 14.662], [1.9, 8.165, 15.843], [5.71, 8.165, 15.843], [1.902, 4.667, 15.984], [5.712, 4.667, 15.984], [1.902, 1.11, 15.943], [5.712, 1.11, 15.943], [-0.004, 8.21, 17.157], [-0.003, 4.656, 17.297], [-0.003, 1.091, 17.239], [3.806, 8.21, 17.157], [3.807, 4.656, 17.297], [3.807, 1.091, 17.239], [5.711, 10.01, 17.206], [5.712, 6.462, 17.356], [5.712, 2.859, 17.385], [1.902, 10.01, 17.206], [1.902, 6.462, 17.356], [1.902, 2.859, 17.385], [3.807, 6.476, 18.684], [3.807, 2.852, 18.729], [3.806, 10.019, 18.576], [-0.003, 6.476, 18.684], [-0.003, 2.852, 18.729], [-0.003, 10.019, 18.576], [5.712, 6.472, 20.012], [5.712, 2.834, 20.104], [5.712, 10.033, 19.91], [1.902, 6.472, 20.012], [1.902, 2.834, 20.104], [1.902, 10.033, 19.91], [3.807, 8.276, 20.076], [3.807, 4.676, 20.115], [3.807, 1.006, 20.094], [-0.003, 8.276, 20.076], [-0.003, 4.676, 20.115], [-0.003, 1.006, 20.094]]}}], "notes_on_the_results": {"notes": ["the search could add or remove atoms at the chemical potentials given, as if from a reservoir, and the interface energy includes what that gained; had the two crystals been their only source, with pure elements left over, the same cells would give 1.53 J/m², or less if those elements reacted in turn", "the calculated gap is 0.2 to 0.4 eV narrower than the measured one"]}, "run_times": ["structure search with the learned potential PET-MAD, 4 runs (96 to 182 atoms): 407 to 1,616 s each on 16 vCPUs (AMD EPYC).", "r²SCAN relaxation in our DFT code, 4 runs (96 to 182 atoms): 64 to 236 s each on 16 vCPUs (AMD EPYC, Intel Xeon).", "r²SCAN single point in our DFT code (96 atoms): 182 s on 16 vCPUs (AMD EPYC).", "r²SCAN single point in our DFT code, 3 runs (147 to 182 atoms): 169 to 330 s each on 16 vCPUs (Intel Xeon)."]}